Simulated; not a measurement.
{"material": "amorphous SiO₂/largely crystalline HfO₂ with an oxide layer of 75% Ta and 25% Li", "family": "dipole layers between amorphous silica and largely crystalline hafnia", "design": {"dopant": "Li", "codopant": "Ta", "share": 75}, "added_cations_1e14_per_cm2": {"Li": 1.81, "Ta": 5.44}, "method": "Learned potentials made this structure. NEP89 quenched the two films, and PET-MAD relaxed them, and then, with every mass set to 25 u, melted the middle of the stack at 5000 K, held it at 3200 K for 4.5 ps, cooled it to 1400 K in 9 ps and then to 100 K, and relaxed it. r²SCAN at 500 eV (PAW, Γ point, dipole correction) then relaxed it for up to 12 steps, towards 0.12 eV/Å. Atoms tagged 0 stayed where the potentials put them, and those tagged 2 moved as one body. The undoped stacks' and crystalline oxides' values were calculated beforehand in the DFT code, with the same PAW files. A threshold shift is the vacuum step of a blank, which is the same stack with a layer of HfO₂, less this stack's.", "check_against_measurements": "This method missed its check: for six elements, differences between mean shifts were 0.32 V off, where 0.25 was allowed and predicting no change gives 0.44. That supports a large change's direction, and not its size. The other quantities are unchecked. No measured shift was compared for Li.", "limits": "There is no silicon channel, gate metal or fixed charge, and the layer was put at the interface by hand. The potentials have no explicit long-range electrostatics. PET-MAD's energies favour large dipoles more than r²SCAN's do, so it probably exaggerates differences between layers. The slab's free faces can set its gap. The melt's height is fixed by an assumed volume for each oxide, which the added thickness mostly repeats.", "note": "This is one small glass. Its step scatters from glass to glass by 0.6 to 1.2 V, depending on the layer, so only the mean of many is a prediction. A state's shares are as the DFT code divides it among the atoms, and another division would give other shares.", "zero_of_the_shifts": "The blank only adds HfO₂ to HfO₂, which should shift nothing, yet its vacuum step lies 0.26 ± 0.05 V from that of the stack with no layer, for an unknown cause. So the zero of these shifts is unsure by about that much, and those from the blank were mostly more negative than the measured ones.", "threshold_shift_of_all_cells_V": {"mean": -0.517, "standard_error": 0.08, "cells": 126, "mean_from_the_stack_with_no_layer": -0.257}, "r2SCAN": {"vacuum_step_hafnia_less_silica_eV": -1.008, "slab_gap_eV": 3.462, "highest_filled_state_shares": {"Si": 0.0, "O": 0.95, "Hf": 0.05, "Ta": 0.0, "Li": 0.0}, "lowest_empty_state_shares": {"Si": 0.02, "O": 0.36, "Hf": 0.04, "Ta": 0.58, "Li": 0.0}, "threshold_shift_V": -0.598, "largest_force_left_eV_per_angstrom": 0.109, "dopants": {"Li": {"effective_coordination_number": 3.07, "oxygen_bond_angstrom": 1.926, "share_of_its_oxygens_on_Si": 0.43, "share_of_its_oxygens_on_Hf": 0.71}, "Ta": {"effective_coordination_number": 4.85, "oxygen_bond_angstrom": 1.925, "share_of_its_oxygens_on_Si": 0.24, "share_of_its_oxygens_on_Hf": 0.64}}, "Si_O_Si_bridges": 41, "oxygens_on_one_Si": 14, "O_O_bonds": 0}, "structure_from_the_learned_potentials": {"cell_angstrom": [10.5, 10.5, 30.0], "elements": "Si Si O O Si O O Si O Si Si Si O O O O Si Si O O O O Si O O O O O Si O Si O O O O O Si O Si O Si O O O O O O O O O Si O Si Si Si Si O Si O O O O O Si Si O O O O O O Si O Hf O Hf O O O O O O O O O Hf O Hf Hf O O O O O O Hf Hf O Hf Hf O O O O O O Hf Hf O Hf Hf Hf O O Hf O Hf O O Hf O Hf O O Hf Hf O Hf O O O O O O Hf O O O O Hf O Hf O O O Ta O Ta O O Ta Ta Li O O O O O Ta O O O O O O O Ta Li", "tags": "011000010001101000101101010110100101011010111000000101110001111011010101222121111121211212211212111121122221112122212222222212112221112211221111111111111111111111111111", "positions_angstrom": [[4.136, 7.156, 6.663], [7.669, 10.091, 12.459], [7.686, 3.22, 11.617], [8.192, 3.64, 8.981], [0.783, 10.255, 6.315], [3.46, 0.611, 9.347], [5.888, 6.121, 8.882], [4.016, 6.428, 11.989], [10.328, 5.417, 8.26], [1.398, 2.364, 6.809], [1.23, 7.497, 6.234], [5.572, 8.144, 13.646], [8.8, 9.532, 11.477], [1.045, 3.868, 6.385], [2.783, 2.738, 10.647], [9.166, 0.664, 9.18], [3.33, 0.616, 7.74], [4.938, 7.411, 9.278], [4.262, 9.043, 13.547], [4.761, 0.127, 7.2], [8.511, 0.244, 13.739], [5.57, 2.903, 13.279], [5.347, 4.935, 7.86], [2.993, 0.46, 12.085], [4.253, 4.158, 8.769], [6.79, 8.815, 12.824], [7.31, 9.97, 7.416], [1.064, 6.145, 10.301], [10.01, 8.467, 11.32], [4.71, 5.647, 6.544], [8.741, 3.672, 10.483], [0.608, 2.029, 8.19], [0.932, 1.259, 5.68], [1.078, 0.709, 10.345], [3.703, 7.352, 8.222], [4.029, 4.917, 11.382], [5.804, 9.42, 7.484], [5.327, 2.703, 10.688], [8.397, 2.358, 17.83], [8.168, 1.87, 7.035], [10.464, 1.529, 9.575], [9.794, 10.191, 6.911], [10.158, 5.767, 15.046], [6.727, 0.821, 11.962], [2.623, 6.929, 12.624], [0.265, 6.257, 5.791], [1.03, 7.616, 7.864], [5.348, 8.243, 6.416], [2.071, 10.156, 7.333], [5.714, 8.797, 8.988], [7.937, 3.423, 7.408], [10.027, 2.71, 10.578], [8.584, 0.428, 7.658], [2.615, 1.088, 10.652], [4.069, 3.683, 10.327], [0.04, 5.749, 11.511], [6.418, 3.913, 7.231], [10.377, 4.962, 6.698], [2.784, 7.264, 5.806], [4.399, 7.435, 10.772], [0.88, 9.117, 11.81], [9.191, 5.149, 10.872], [0.181, 2.405, 14.619], [0.256, 6.779, 9.029], [6.338, 2.399, 11.892], [5.231, 6.644, 13.084], [2.973, 2.084, 7.11], [9.829, 7.904, 9.773], [0.846, 8.879, 5.464], [1.886, 9.991, 14.966], [8.918, 4.305, 6.453], [6.163, 3.165, 14.821], [3.635, 0.328, 24.472], [10.254, 7.326, 23.009], [6.121, 2.077, 22.708], [8.595, 5.779, 20.423], [6.118, 5.576, 22.716], [4.45, 1.436, 18.588], [9.741, 2.147, 18.716], [2.374, 0.044, 20.178], [2.08, 5.111, 19.175], [2.382, 7.479, 20.011], [0.869, 9.074, 22.716], [0.774, 4.848, 12.606], [0.867, 5.577, 22.722], [0.652, 7.462, 18.944], [8.222, 3.858, 17.252], [2.342, 2.077, 24.1], [2.332, 9.159, 13.161], [8.883, 3.825, 24.477], [8.844, 2.082, 22.513], [10.176, 7.365, 20.854], [1.701, 7.698, 14.701], [3.597, 2.083, 22.516], [10.207, 0.17, 20.83], [10.254, 3.826, 23.005], [3.481, 1.923, 20.381], [10.012, 4.157, 20.864], [4.151, 1.389, 16.53], [0.416, 3.867, 19.177], [6.119, 9.075, 22.713], [4.528, 5.376, 18.423], [7.134, 4.785, 19.559], [3.595, 9.074, 22.52], [3.632, 3.826, 24.475], [8.841, 5.575, 22.52], [2.34, 5.575, 24.105], [3.65, 8.968, 20.432], [1.373, 1.345, 17.143], [8.8, 9.052, 20.477], [2.34, 9.075, 24.104], [0.694, 0.431, 19.114], [8.883, 0.329, 24.467], [8.882, 7.326, 24.478], [7.59, 9.074, 24.101], [3.259, 3.278, 17.058], [10.258, 0.326, 23.0], [6.442, 3.825, 24.526], [3.592, 5.575, 22.519], [7.591, 2.077, 24.097], [3.632, 7.325, 24.473], [5.007, 0.327, 23.002], [6.444, 0.328, 24.526], [1.192, 3.824, 24.532], [3.714, 5.65, 20.338], [7.589, 5.575, 24.103], [2.345, 4.823, 15.176], [6.45, 4.981, 17.745], [1.194, 0.327, 24.527], [1.192, 7.328, 24.536], [6.441, 7.327, 24.529], [6.626, 9.94, 17.402], [4.848, 0.34, 20.823], [3.028, 1.958, 14.946], [5.004, 3.826, 23.001], [8.844, 9.072, 22.518], [4.328, 3.762, 20.768], [9.881, 5.806, 18.752], [0.87, 2.078, 22.713], [5.004, 7.324, 23.003], [0.791, 4.115, 17.105], [2.839, 5.34, 17.208], [6.657, 6.913, 17.49], [1.655, 2.37, 19.715], [4.034, 9.843, 16.463], [2.373, 8.707, 16.309], [7.636, 7.487, 20.276], [8.974, 1.729, 14.767], [4.768, 7.259, 20.914], [7.37, 10.412, 20.252], [1.601, 2.742, 15.994], [6.067, 0.276, 19.049], [9.68, 5.202, 16.751], [9.986, 7.1, 12.267], [5.829, 4.396, 15.777], [5.822, 1.788, 15.618], [3.861, 7.33, 16.664], [7.793, 3.102, 14.457], [5.577, 8.357, 16.988], [1.469, 6.912, 17.151], [1.688, 9.312, 17.942], [9.95, 9.116, 18.796], [7.008, 1.899, 18.48], [4.913, 9.061, 18.868], [8.729, 1.33, 16.539], [6.076, 8.171, 15.185], [1.187, 5.916, 14.175], [3.644, 1.837, 13.225]]}, "structure_after_r2SCAN": {"cell_angstrom": [10.5, 10.5, 30.0], "elements": "Si Si O O Si O O Si O Si Si Si O O O O Si Si O O O O Si O O O O O Si O Si O O O O O Si O Si O Si O O O O O O O O O Si O Si Si Si Si O Si O O O O O Si Si O O O O O O Si O Hf O Hf O O O O O O O O O Hf O Hf Hf O O O O O O Hf Hf O Hf Hf O O O O O O Hf Hf O Hf Hf Hf O O Hf O Hf O O Hf O Hf O O Hf Hf O Hf O O O O O O Hf O O O O Hf O Hf O O O Ta O Ta O O Ta Ta Li O O O O O Ta O O O O O O O Ta Li", "tags": "011000010001101000101101010110100101011010111000000101110001111011010101222121111121211212211212111121122221112122212222222212112221112211221111111111111111111111111111", "positions_angstrom": [[4.136, 7.156, 6.663], [7.766, 10.078, 12.474], [7.705, 3.287, 11.607], [8.192, 3.64, 8.981], [0.783, 10.255, 6.315], [3.46, 0.611, 9.347], [5.888, 6.121, 8.882], [4.106, 6.385, 11.982], [10.328, 5.417, 8.26], [1.398, 2.364, 6.809], [1.23, 7.497, 6.234], [5.694, 8.079, 13.634], [8.9, 9.554, 11.482], [1.045, 3.868, 6.385], [2.816, 2.709, 10.665], [9.166, 0.664, 9.18], [3.33, 0.616, 7.74], [4.938, 7.411, 9.278], [4.36, 8.958, 13.586], [4.761, 0.127, 7.2], [8.603, 0.152, 13.785], [5.692, 2.834, 13.328], [5.347, 4.935, 7.86], [3.048, 0.387, 12.079], [4.253, 4.158, 8.769], [6.859, 8.811, 12.794], [7.31, 9.97, 7.416], [1.095, 6.165, 10.295], [10.081, 8.457, 11.33], [4.71, 5.647, 6.544], [8.772, 3.695, 10.471], [0.608, 2.029, 8.19], [0.932, 1.259, 5.68], [1.083, 0.703, 10.371], [3.703, 7.352, 8.222], [4.102, 4.882, 11.375], [5.804, 9.42, 7.484], [5.359, 2.658, 10.718], [8.642, 2.161, 17.885], [8.168, 1.87, 7.035], [10.475, 1.516, 9.578], [9.794, 10.191, 6.911], [10.337, 5.578, 15.108], [6.862, 0.828, 11.959], [2.716, 6.854, 12.643], [0.265, 6.257, 5.791], [1.03, 7.616, 7.864], [5.348, 8.243, 6.416], [2.071, 10.156, 7.333], [5.714, 8.797, 8.988], [7.937, 3.423, 7.408], [10.034, 2.703, 10.57], [8.584, 0.428, 7.658], [2.632, 1.057, 10.673], [4.106, 3.643, 10.328], [0.089, 5.756, 11.522], [6.418, 3.913, 7.231], [10.377, 4.962, 6.698], [2.784, 7.264, 5.806], [4.423, 7.426, 10.777], [0.967, 9.063, 11.838], [9.248, 5.162, 10.853], [0.354, 2.235, 14.676], [0.256, 6.779, 9.029], [6.416, 2.392, 11.901], [5.349, 6.594, 13.039], [2.973, 2.084, 7.11], [9.855, 7.914, 9.78], [0.846, 8.879, 5.464], [2.026, 9.811, 15.035], [8.918, 4.305, 6.453], [6.342, 3.037, 14.854], [3.941, 0.088, 24.53], [10.56, 7.085, 23.066], [6.427, 1.836, 22.766], [8.889, 5.533, 20.487], [6.424, 5.335, 22.773], [4.694, 1.231, 18.614], [9.996, 1.937, 18.756], [2.668, -0.192, 20.232], [2.358, 4.895, 19.211], [2.685, 7.262, 20.036], [1.175, 8.834, 22.774], [0.827, 4.828, 12.593], [1.173, 5.336, 22.78], [0.927, 7.226, 19.011], [8.475, 3.658, 17.293], [2.648, 1.836, 24.158], [2.426, 9.043, 13.195], [9.189, 3.584, 24.535], [9.15, 1.841, 22.571], [10.484, 7.124, 20.911], [1.836, 7.528, 14.75], [3.903, 1.843, 22.574], [10.5, -0.073, 20.888], [10.56, 3.586, 23.063], [3.767, 1.689, 20.435], [10.326, 3.917, 20.917], [4.372, 1.191, 16.556], [0.708, 3.63, 19.224], [6.425, 8.835, 22.771], [4.795, 5.167, 18.451], [7.413, 4.586, 19.591], [3.901, 8.834, 22.578], [3.938, 3.585, 24.533], [9.147, 5.335, 22.578], [2.646, 5.334, 24.163], [3.956, 8.732, 20.486], [1.632, 1.146, 17.192], [9.081, 8.812, 20.539], [2.646, 8.834, 24.161], [0.978, 0.202, 19.188], [9.189, 0.088, 24.525], [9.188, 7.086, 24.536], [7.895, 8.834, 24.159], [3.494, 3.082, 17.062], [10.563, 0.086, 23.058], [6.748, 3.584, 24.584], [3.898, 5.335, 22.576], [7.897, 1.836, 24.155], [3.938, 7.085, 24.531], [5.313, 0.086, 23.06], [6.75, 0.088, 24.584], [1.498, 3.584, 24.59], [4.003, 5.418, 20.373], [7.895, 5.334, 24.161], [2.529, 4.629, 15.173], [6.714, 4.82, 17.788], [1.5, 0.087, 24.584], [1.498, 7.088, 24.594], [6.747, 7.086, 24.587], [6.814, 9.789, 17.367], [5.15, 0.111, 20.856], [3.246, 1.757, 14.975], [5.31, 3.585, 23.059], [9.149, 8.832, 22.576], [4.605, 3.53, 20.812], [10.155, 5.57, 18.81], [1.175, 1.837, 22.771], [5.31, 7.083, 23.06], [1.047, 3.906, 17.146], [3.093, 5.123, 17.225], [6.915, 6.755, 17.488], [1.942, 2.137, 19.769], [4.228, 9.644, 16.476], [2.576, 8.503, 16.35], [7.934, 7.237, 20.381], [9.125, 1.602, 14.826], [5.056, 7.022, 20.964], [7.657, 10.143, 20.219], [1.808, 2.523, 16.018], [6.324, 0.062, 19.064], [9.952, 5.018, 16.833], [10.01, 7.095, 12.269], [6.028, 4.25, 15.842], [6.024, 1.638, 15.626], [4.098, 7.137, 16.676], [7.966, 2.987, 14.478], [5.798, 8.171, 16.98], [1.719, 6.698, 17.191], [1.939, 9.103, 17.999], [10.216, 8.867, 18.853], [7.258, 1.705, 18.555], [5.176, 8.835, 18.881], [8.924, 1.137, 16.584], [6.245, 8.026, 15.157], [1.349, 5.746, 14.22], [3.832, 1.653, 13.249]]}, "run_times": ["melt and quench of 2 cells with the learned potential PET-MAD, 64 runs (168 atoms): 2,199 to 11,601 s each on 4 vCPUs (AMD EPYC, Intel Xeon).", "r²SCAN relaxation, 127 runs (168 atoms): 124 to 690 s each on 16 vCPUs (AMD EPYC, Intel Xeon).", "HSE06 single point, 4 runs (168 atoms): 436 to 1,161 s each on 16 vCPUs (AMD EPYC, Intel Xeon)."]}